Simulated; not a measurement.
{"property": "capture of carriers at a defect's level", "host": "Hf₀.₅Zr₀.₅O₂ in hafnia's polar orthorhombic form, with Hf and Zr in alternate (001) planes", "formula": "HfZrO4", "space_group": "Pc", "defect": "Sr on a site of Hf next to Y on a site of Hf", "symbol": "Sr_Hf–Y_Hf", "level": "(+1/0)", "series": ["Capture at the levels of Sr_Hf–Y_Hf in Hf₀.₅Zr₀.₅O₂ in hafnia's polar orthorhombic form, with Hf and Zr in alternate (001) planes", "Capture at the (+1/0) level of Sr_Hf in Hf₀.₅Zr₀.₅O₂ in hafnia's polar orthorhombic form, with Hf and Zr in alternate (001) planes, alone and with a neighbouring defect", "Capture at the (+1/0) level of Y_Hf in Hf₀.₅Zr₀.₅O₂ in hafnia's polar orthorhombic form, with Hf and Zr in alternate (001) planes, alone and with a neighbouring defect"], "method": "Every value is calculated by DFT, and not measured, in our plane-wave PAW DFT code. Each is under its method's name: the screened hybrid HSE06; DD-r²SCAN, which is r²SCAN with a share of 1/ε∞ = 0.205 of unscreened exact exchange; the middle-range hybrid HISS; or plain r²SCAN, whose gap is too narrow. The cell has 144 sites, on r²SCAN's lattice, with one mean-value k-point and smooth cutoffs centred on 510 eV (HSE06 and HISS) and 540 eV (DD-r²SCAN and r²SCAN). Each charge's start came from a search of many sites, shapes and spins in r²SCAN and HSE06, on an earlier build. HSE06 relaxed those starts. To find two states that a downhill path joins, one charge's structure is then given the other charge and relaxed. Each method relaxed both states at those spins, and followed each along the line through the minima, with closed shells kept unpolarised. Lower electronic states were searched for at both minima's structures, and not at the other points. The points take a looser SCF tolerance than the default, which moved a test's energy by under 0.2 meV. Where the carrier leaves its orbital on the defect, the difference of the two curves is extended as a straight line. Levels have Kumagai and Oba's correction (Phys. Rev. B 89, 195205), and count from that method's own band edges. The ions beyond the cell are added, as a second vibration that a point charge displaces, to the relaxation energies, Huang–Rhys factors, light, barriers and cross-sections. Cross-sections follow Alkauskas, Yan and Van de Walle (Phys. Rev. B 90, 075202), on each method's anharmonic curves. All take HSE06's electron–phonon coupling with the bands within 26 meV of the edge, uncorrected for the cell's charge, and a point charge's Sommerfeld factor at HSE06's harmonic mean mass. That analysis is by our own code. There is no spin–orbit coupling, dispersion term, vibrational entropy or narrowing of the gap by vibrations.", "lab_check": {"result": "This kind missed most of the marks that were set before it was compared with measurements. Only its levels passed. The figures are HSE06's, mostly for Si, Ge and GaN, and no gate oxide or silicon nitride was checked.", "levels": "Passed in HSE06 and DD-r²SCAN, and missed in the other two. 55 of 57 were found, and missed by 0.13 eV on average (10% of the gap), and by up to 0.67. DD-r²SCAN's missed by 0.13, HISS's by 0.18 and r²SCAN's by 0.28. Differences within a host missed by 0.14 eV, which is 90% of their mean size, though those over 0.2 eV had the right sign in 93% of pairs. The only three in oxides (Ga₂O₃ and ZnO) were all about 0.4 eV too shallow (34 to 71% of their depth). HSE06's gaps of GaN and AlN are 8% too narrow, and the other hybrids' 5 to 16% too wide. Oxides' gaps may be further off.", "relaxation_energies": "Missed. 20 were too large by 0.17 eV on average (53% of the measured mean), as an offset and not a factor, and the other hybrids' were larger still. In GaN about 0.07 eV of that comes from how the measured ones are defined. Changes within a host were good to 28%, and those over 0.1 eV had the right sign in 96% of pairs. Ten phonon energies were 37% too low, largely as they leave out the ions beyond the cell.", "light": "Missed. All 16 energies were too low, by 0.45 eV on average (17%; DD-r²SCAN's missed by 12% and HISS's by 11%) and by up to 1.3 in ZnO, though changes over 0.2 eV within a host all had the right sign. Ten widths in GaN were within 11% on average, but their order was unreliable.", "cross_sections": "Missed badly. 30 of 44 got a value. The 16 that release under three times their relaxation energy were off by a median factor of 10, and by up to 10⁵. The other 14 were off by a median factor of about 6,000, and by up to 10¹⁰ or more, nearly all too low, as were all 7 at attractive centres.", "barriers": "Missed. The cross-sections' own had a value for only 11, which missed by 0.02 eV on average, or as much as their size. Of the 16 classical barriers on the curves, 8 were under 0.1 eV, and the rest were 0.12 to 2.3 eV. So a high barrier or a small cross-section here doesn't show that the real capture is slow."}, "known_error": "A random sample, of 69 levels of 25 defects, was repeated in HSE06 in a cell about twice as large, at one k-point. In gaps over 2 eV the levels moved by 0.3% of the gap on average, the relaxation energies by 1.5% of their mean and the barriers by 5% of theirs. In narrower gaps those were 1.3%, 7% and 27%, the last mostly in a few cases. Cross-sections typically moved under twofold, but at worst by over 10⁵ (in Ge). By the later, fuller set of those repeats, about one in nine distances between the minima, and one in seven Huang–Rhys factors, moved by 10% or more. Searching 26 crossings in all coordinates changed their barriers by about 20% of their mean, and lowered 5 by over 0.1 eV. In a small cell, VASP's HSE06 repeated 172 sums of the two relaxation energies to 0.3% of their mean in the wider gaps, and to 0.5% in the narrower. In one more it ended in another electronic state, and was 55% higher. A barrier that rests on an extended curve is rough. Searching 61 defects again, with three times the random moves, found a lower state at 7 of their 183 stable charges (4%).", "definitions": "Q is the mass-weighted distance along the straight line from the higher charge's minimum (x = 0) to the lower's (x = 1). A charge's relaxation energy is its energy at the other's structure above its own minimum. Its phonon energy is from the cell's curvature along Q about that minimum, and its Huang–Rhys factor counts the phonons in its relaxation. A barrier on the curves is the least classical energy at which the two states meet, with the carrier at its band's edge. Tunnelling or a crossing off the line can make a real activation energy far lower, and a repulsive centre's field adds to it. Marcus's is (released − λ)²/4λ, for the mean relaxation energy λ, where the two are within twofold. A capture is inverted if it releases more than the final charge's relaxation energy. Light's energies are vertical ones, between the level and that band's edge. They're given where they lie in the gap and both charges keep the carrier on the defect, and don't show that it glows. A width is at half height, for a Gaussian. It takes one vibration along the line for all those in the cell, and so is narrower than they would give wherever soft and stiff ones both take part. A cross-section is for direct capture by many phonons alone, into one final structure, and is the coefficient over √(3kT/m), with the density-of-states mass. It leaves out capture through excited or hydrogen-like states, other vibrations, Auger capture and light, so a real one can be far larger. The carrier is taken to be in its band, though many oxides trap holes by themselves. A host's atom between the sites, with an empty site beside it, has sometimes just swung aside by about 1 Å, with its bonds whole. A small v is a vacancy.", "notes_with_values_in_HSE06_unless_they_name_another_method": ["In this host HSE06 traps a hole with no defect, about 0.35 eV from its band's edge. So a defect binds one only by as much as its level is deeper than that.", "Some of these results are doubtful; see the notes after them."], "band_gap_eV": {"HSE06": 5.62, "DD-r²SCAN": 6.33, "HISS": 6.49, "r²SCAN": 4.47}, "level_above_valence_band_eV": {"HSE06": 0.67, "DD-r²SCAN": 1.03, "HISS": 1.08, "r²SCAN": 0.07}, "distance_between_the_minima_u½Å": {"HSE06": 3.39, "DD-r²SCAN": 3.43, "HISS": 3.54, "r²SCAN": 3.06}, "longest_move_of_an_atom_Å": {"HSE06": 0.3, "DD-r²SCAN": 0.29, "HISS": 0.24, "r²SCAN": 0.26}, "part_of_each_relaxation_energy_from_ions_beyond_the_cell_eV": 0.29, "states": [{"charge": 1, "net_spin_μB": 2, "structure_in_HSE06": "One Sr lies on a 7-fold site of Hf, with 8 O at 2.35 to 2.92 Å. One Y lies 0.44 Å from a 7-fold site of Hf, with 8 O at 2.11 to 2.53 Å. Those two atoms are 3.73 Å apart. Of the host's other atoms, these have drawn together: O–O from 2.54 to 1.46 Å.", "relaxation_is_a_rough_one_from_an_extended_curve_in": "HSE06, DD-r²SCAN and r²SCAN", "relaxation_energy_eV": {"HSE06": 1.13, "DD-r²SCAN": 1.21, "HISS": 1.32, "r²SCAN": 0.9}, "phonon_energy_meV": {"HSE06": 28, "DD-r²SCAN": 28, "HISS": 27, "r²SCAN": 24}, "Huang_Rhys_factor": {"HSE06": 34.0, "DD-r²SCAN": 37.0, "HISS": 41.0, "r²SCAN": 29.0}}, {"charge": 0, "net_spin_μB": 1, "structure_in_HSE06": "One Sr lies on a 7-fold site of Hf, with 8 O at 2.33 to 2.86 Å. One Y lies 0.45 Å from a 7-fold site of Hf, with 8 O at 2.11 to 2.53 Å. Those two atoms are 3.68 Å apart. Of the host's other atoms, these have drawn together: O–O from 2.54 to 1.46 Å.", "relaxation_energy_eV": {"HSE06": 1.53, "DD-r²SCAN": 1.53, "HISS": 1.51, "r²SCAN": 1.08}, "phonon_energy_meV": {"HSE06": 29, "DD-r²SCAN": 29, "HISS": 29, "r²SCAN": 28}, "Huang_Rhys_factor": {"HSE06": 46.0, "DD-r²SCAN": 46.0, "HISS": 46.0, "r²SCAN": 32.0}}], "electron_capture": {"reaction": "Sr_Hf–Y_Hf(+1) + e⁻ → Sr_Hf–Y_Hf(0)", "centre": "attractive", "energy_released_eV": {"HSE06": 4.94, "DD-r²SCAN": 5.3, "HISS": 5.42, "r²SCAN": 4.39}, "barrier_rests_on_an_extended_curve_in": "HSE06, DD-r²SCAN, HISS and r²SCAN", "barrier_on_the_curves_eV": {"r²SCAN": "over 2.5"}, "Marcus's_barrier_eV": {"HSE06": 2.46, "DD-r²SCAN": "over 2.5", "HISS": "over 2.5", "r²SCAN": "over 2.5"}, "emitted_light_eV": {"HSE06": 3.42, "DD-r²SCAN": 3.77, "HISS": 3.91, "r²SCAN": 3.32}, "its_width_at_0_K_eV": {"HSE06": 0.61, "DD-r²SCAN": 0.61, "HISS": 0.58, "r²SCAN": 0.44}, "doubts_on_the_cross_section": "In HSE06 the capture releases over three times its relaxation energy, where one vibration gives far too little, and other routes usually take over. An attractive centre often captures much faster through its hydrogen-like states.", "direct_multiphonon_cross_section_at_300_K_cm²": {"HSE06": "under 1e-24", "DD-r²SCAN": "under 1e-24", "HISS": "under 1e-24", "r²SCAN": "under 1e-24"}, "in_HSE06": {"coupling_eV_per_u½Å": 0.0095, "coupling_taken_at": "Sr_Hf–Y_Hf(+1)", "Sommerfeld_factor_at_300_K": 9.2}}, "hole_capture": {"reaction": "Sr_Hf–Y_Hf(0) + h⁺ → Sr_Hf–Y_Hf(+1)", "centre": "neutral", "energy_released_eV": {"HSE06": 0.67, "DD-r²SCAN": 1.03, "HISS": 1.08, "r²SCAN": 0.07}, "barrier_rests_on_an_extended_curve_in": "HSE06, DD-r²SCAN and r²SCAN", "barrier_on_the_curves_eV": {"HSE06": 0.06, "DD-r²SCAN": 0.01, "HISS": 0.01}, "Marcus's_barrier_eV": {"HSE06": 0.08, "DD-r²SCAN": 0.02, "HISS": 0.02, "r²SCAN": 0.21}, "absorbed_light_that_frees_the_carrier_eV": {"HSE06": 2.2, "DD-r²SCAN": 2.56, "HISS": 2.59, "r²SCAN": 1.15}, "doubts_on_the_cross_section": "A value over 1.7e-14 cm² passes what s-wave scattering allows at 300 K, so it only shows that the capture is very fast.", "direct_multiphonon_cross_section_at_300_K_cm²": {"HSE06": 6e-15, "DD-r²SCAN": 3.5e-14, "HISS": 3e-14, "r²SCAN": 1.6e-17}, "its_range_among_the_hybrids_in_decades": 0.8, "in_HSE06": {"coupling_eV_per_u½Å": 0.036, "coupling_taken_at": "Sr_Hf–Y_Hf(+1)", "Sommerfeld_factor_at_300_K": 1.0, "coefficient_at_300_K_cm³_per_s": 4.5e-08, "cross_section_cm²": {"150 K": 5e-15, "450 K": 6.7e-15}, "its_activation_energy_near_300_K_eV": 0.01}}, "agreement_between_methods": {"the_level_lies": {"in the gap's lower half": "HSE06, DD-r²SCAN, HISS and r²SCAN"}, "the_lower_barrier_on_the_curves_is": {"the hole's": "HSE06, DD-r²SCAN, HISS and r²SCAN"}, "the_electron's_capture_is": {"inverted": "HSE06, DD-r²SCAN, HISS and r²SCAN"}, "the_hole's_capture_is": {"not inverted": "HSE06, DD-r²SCAN, HISS and r²SCAN"}, "range_of_λ_among_the_hybrids_as_percent_of_its_mean": 6}, "atoms_in_HSE06": {"orbital_that_takes_the_carrier": "By Löwdin's projections at x = 0.5 and one k-point, which can make like atoms differ, it has 45% on O15 (mostly p) and 34% on O13 (mostly p), and 12% on the half of the atoms that is furthest from the defect.", "bonds_and_near_distances_that_change_most_Å_from_+1_to_0": ["O13–O15 2.27 → 2.68", "O13–Sr1 2.503 → 2.368", "Zr2–O15 2.286 → 2.158", "O17–Hf1 2.144 → 2.248", "Hf2–O15 2.134 → 2.043", "Zr1–O16 2.175 → 2.264", "O14–Hf1 2.179 → 2.254"], "columns": "atom | place at x = 0, in Å from the defect's middle | move to x = 1, in Å | moments at x = 0 and 1, in μB | Bader charges likewise", "nearest_atoms": ["Sr1 | 1.43 -1.19 -0.15 | -0.06 0.01 0.03 | 0.02 0.01 | 1.63 1.62", "Y1 | -1.43 1.19 0.15 | -0.01 0.00 0.00 | 0.00 0.00 | 2.26 2.26", "O1 | -2.64 2.47 1.30 | 0.00 0.01 0.00 | 0.00 0.00 | -1.38 -1.38", "O2 | -1.99 -0.54 -0.93 | 0.01 -0.01 0.01 | 0.00 0.00 | -1.38 -1.39", "O3 | 0.56 1.04 -0.88 | -0.01 0.03 0.00 | 0.00 0.00 | -0.74 -0.74", "O4 | -0.29 0.15 1.78 | 0.00 0.00 -0.01 | 0.05 0.05 | -1.36 -1.37", "O5 | -2.76 2.38 -1.36 | -0.01 0.01 0.00 | 0.00 0.00 | -1.39 -1.39", "O6 | 0.04 -2.47 1.23 | -0.01 -0.01 0.03 | 0.00 0.00 | -1.37 -1.37", "O7 | 0.13 2.38 -1.26 | -0.02 0.03 0.00 | 0.00 0.00 | -0.78 -0.78", "O8 | -0.16 -2.48 -1.47 | -0.01 -0.01 0.00 | 0.00 0.00 | -1.38 -1.38", "O9 | 2.33 -0.13 1.86 | -0.02 -0.02 0.03 | 0.63 0.65 | -0.95 -0.94", "O10 | 2.73 -2.82 -1.44 | -0.03 -0.02 0.01 | 0.00 0.00 | -1.38 -1.39", "O11 | 0.09 2.77 1.25 | 0.00 0.00 0.00 | 0.00 0.00 | -1.38 -1.38", "O12 | 2.80 -2.74 1.24 | -0.01 0.00 0.01 | 0.00 0.00 | -1.37 -1.37", "O13 | 3.62 -0.25 -0.94 | -0.28 0.06 -0.09 | 0.41 0.00 | -1.11 -1.36", "Zr1 | 3.91 -1.43 -2.69 | -0.06 0.05 0.06 | 0.00 0.00 | 2.75 2.75", "Hf1 | 4.15 1.48 -0.08 | 0.01 -0.13 -0.07 | -0.01 0.00 | 2.76 2.76", "O14 | 2.63 2.34 -1.39 | -0.02 0.05 -0.03 | 0.00 0.00 | -1.39 -1.38", "O15 | 5.82 0.28 -0.80 | 0.13 0.07 0.01 | 0.50 0.01 | -1.06 -1.38", "Hf2 | 6.83 -1.46 -0.09 | -0.02 0.09 -0.02 | 0.00 0.00 | 2.78 2.78", "O16 | 5.44 -2.38 -3.90 | 0.00 0.01 0.01 | 0.00 0.00 | -1.38 -1.38", "O17 | 5.42 2.69 1.16 | -0.01 0.00 0.00 | 0.00 0.00 | -1.39 -1.39", "Zr2 | 6.48 1.34 -2.71 | 0.01 -0.03 0.06 | 0.00 0.00 | 2.74 2.74", "O18 | 8.47 -0.36 -0.84 | 0.07 -0.01 0.00 | 0.03 0.00 | -1.37 -1.38"]}, "curves_in_HSE06": {"columns": "x | Q in u½Å | the cell's energy in eV above its own minimum, of Sr_Hf–Y_Hf(+1) | of Sr_Hf–Y_Hf(0). Brackets mark a point that the curve leaves out, as one charge's electrons are changing their state there or before it, and a dash one that wasn't obtained.", "points": ["-1.36 | -4.61 | 2.634 | –", "-1.04 | -3.53 | 1.430 | –", "-0.72 | -2.42 | 0.627 | –", "-0.38 | -1.29 | 0.164 | (1.561)", "0.00 | 0.00 | 0.000 | 1.240", "0.25 | 0.85 | 0.063 | 0.682", "0.50 | 1.69 | 0.236 | 0.297", "0.75 | 2.54 | 0.491 | 0.073", "1.00 | 3.39 | (0.749) | 0.000", "1.35 | 4.55 | (0.866) | 0.133", "1.74 | 5.88 | – | 0.593", "2.14 | 7.24 | – | 1.396", "2.56 | 8.67 | – | 2.600"]}, "host_crystal": {"primitive_cell_Å": ["0.0000 5.0511 0.0000", "-0.0077 0.0000 5.0781", "5.2654 0.0000 -0.0080"], "supercell_matrix": [[-2, 1, -1], [1, -2, -1], [-1, -2, 1]], "nearest_image_Å": 12.5, "means_over_directions_in_r²SCAN": {"optical_permittivity": 4.88, "static_permittivity": 23.6, "mean_longitudinal_optical_phonon_meV": 83}, "masses_of_one_band_and_valley_in_HSE06": {"electron": {"density_of_states": 1.8, "harmonic_mean": 1.8}, "hole": {"density_of_states": 2.5, "harmonic_mean": 1.7}}}, "notes_on_the_results": {"notes_with_values_in_HSE06_unless_they_name_another_method": ["The search for starts, in HSE06 or r²SCAN, met a state well under its own lowest Sr_Hf–Y_Hf(+1), at this charge or another, in which the host had rearranged further or another defect had formed. That state wasn't taken as a start.", "The search for starts, in HSE06 or r²SCAN, met a state well under its own lowest Sr_Hf–Y_Hf(0), at this charge or another, in which the host had rearranged further or another defect had formed. That state wasn't taken as a start.", "With no defect, this host traps two holes in HSE06 as an O–O bond, and this level is little deeper than that, if at all. "]}, "run_times": ["HSE06 relaxation and search for lower electronic states in our DFT code, 3 runs (144 atoms): 36 to 40 s each on one H100.", "HSE06 in our DFT code: both charges' relaxations, the points of both curves, and the searches for lower electronic states (144 atoms): 309 s on one H100.", "HSE06 relaxation of the perfect supercell, and band edges in the primitive cell, in our DFT code (144 atoms): 24 s on one H200.", "HSE06 electron–phonon couplings with the band edges in our DFT code (144 atoms): 108 s on one H100.", "DD-r²SCAN in our DFT code: both charges' relaxations, the points of both curves, and the searches for lower electronic states (144 atoms): 342 s on one H100.", "DD-r²SCAN relaxation of the perfect supercell, and band edges in the primitive cell, in our DFT code (144 atoms): 24 s on one H200.", "HISS in our DFT code: both charges' relaxations, the points of both curves, and the searches for lower electronic states (144 atoms): 405 s on one H100.", "HISS relaxation of the perfect supercell, and band edges in the primitive cell, in our DFT code (144 atoms): 34 s on one H200.", "r²SCAN in our DFT code: both charges' relaxations, the points of both curves, and the searches for lower electronic states (144 atoms): 1,189 s on 32 vCPUs (Intel Xeon 6975P-C).", "r²SCAN relaxation of the perfect supercell, and band edges in the primitive cell, in our DFT code (144 atoms): 17 s on 32 vCPUs (AMD EPYC)."]}